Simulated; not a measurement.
{"series": "On fluorinated wurtzite ZnO(10-10), with 11.9 F per nm², HL hands one L to one Zn atom, and leaves with one of the surface's halogen atoms", "what_changes": "the ligand L", "about": "These values are gathered from the members' own records, and the series may have further members that aren't given here. A pair of members is compared in the methods that have both. The methods disagree on it if two put it in opposite orders, each by more than any stated margin, and it's otherwise too close to tell if one is within that margin. Signs are counted likewise. A percentage is null where the mean size is within the margin. Agreement between methods doesn't show that they're right.", "quantities": [{"quantity": "the barrier from the lowest earlier minimum on the surface to the saddle, in eV", "methods_and_checks": ["A model of a step in thermal atomic layer etching. Materials and reagents are varied systematically, so this pair needn't be a known or workable etch. A star marks what is bound to the surface. Each gas is the one written molecule, though some would condense or form dimers, as those of Al and Ga do strongly. Plane-wave PAW DFT on slabs in the DFT code, with no zero-point terms. A learned potential proposed the structures, r²SCAN+rVV10 converged them, and any other method is a single point on those. This sort missed our check against the temperatures at which chlorosilanes begin to exchange Cl for F on fluoride powders, which tests only an order. Over 14 cases, the path's highest point over the free reagent in r²SCAN+rVV10 put 16 of 22 like pairs (73%) in the measured order, where the mark was 75% and chance gives 50%. No other reagent or sort of surface was tested. Si(CH₃)₄, which doesn't react, lay above SiCl₄ on 5 of the 5 fluorides that have both values, where the mark was 5 of 6. No single step's measured barrier was found. RPBE has no dispersion term, so can put a state that dispersion binds, as it does a large adsorbed molecule, far too high. The methods' agreement is therefore also counted without it. A search with twice the effort and another seed led DFT to a highest saddle or a product over 0.1 eV lower in 8 of 28 repeated cases (by up to 1.19 eV), and to another sort of outcome in 3. On bare oxides alone, it found a lower one in 4 of 7. "], "members": [{"member": "Br", "note": "F* + HBr → Br* + HF. H goes to a bridging F of the same Zn atom. The H–F bond is already made at the path's start, and its forming may have a barrier. It's on the prepared surface, which can rebuild to a lower form. Only a later part of the step has a saddle."}, {"member": "CF₃COO", "note": "F* + CF₃COOH → CF₃COO* + HF. H goes to a bridging F of the same Zn atom. In r²SCAN+rVV10 this path's own products lie 0.4 eV above the saddle. In r²SCAN+rVV10 another proposed path, which the kept run didn't follow, has a saddle 0.3 eV lower. It's on the prepared surface, which can rebuild to a lower form. Its own record lists a doubt. It counts from the gas bound at another site. Its saddle is very loose, or another motion's.", "r²SCAN+rVV10": 0.63, "HSE06-D3(BJ)": 0.65, "rev-vdW-DF2": 0.61, "RPBE": 0.67, "ωB97M-V": 0.7}, {"member": "CH₃COO", "note": "F* + CH₃COOH → CH₃COO* + HF. H goes to a bridging F of the same Zn atom. In r²SCAN+rVV10 this path's own products lie 0.5 eV above the saddle. It's on the prepared surface, which can rebuild to a lower form. Its own record lists a doubt.", "r²SCAN+rVV10": 0.58, "HSE06-D3(BJ)": 0.55, "rev-vdW-DF2": 0.53, "RPBE": 0.46, "ωB97M-V": 0.6}, {"member": "Cl", "note": "F* + HCl → Cl* + HF. H goes to a bridging F of the same Zn atom. It's on the prepared surface, which can rebuild to a lower form. Its own record lists a doubt.", "r²SCAN+rVV10": 0.08, "HSE06-D3(BJ)": 0.11, "rev-vdW-DF2": 0.1, "RPBE": 0.16, "ωB97M-V": 0.17}, {"member": "HCOO", "note": "F* + HCOOH → HCOO* + HF. H goes to a bridging F of the same Zn atom. In r²SCAN+rVV10 this path's own products lie 0.5 eV above the saddle. It's on the prepared surface, which can rebuild to a lower form. Its own record lists a doubt.", "r²SCAN+rVV10": 0.52, "HSE06-D3(BJ)": 0.6, "rev-vdW-DF2": 0.55, "RPBE": 0.72, "ωB97M-V": 0.61}, {"member": "I", "note": "F* + HI → I* + HF. H goes to a bridging F of the same Zn atom. It's on the prepared surface, which can rebuild to a lower form. Its own record lists a doubt.", "r²SCAN+rVV10": 0.07, "HSE06-D3(BJ)": 0.1, "rev-vdW-DF2": 0.1, "RPBE": 0.18, "ωB97M-V": 0.19}, {"member": "OCH₃", "note": "F* + CH₃OH → OCH₃* + HF. H goes to a bridging F of the same Zn atom. The path starts after a move of one of the surface's F, whose barrier is unknown. In r²SCAN+rVV10 this path's own products lie 0.3 eV above the saddle. It's on the prepared surface, which can rebuild to a lower form. Its own record lists a doubt.", "r²SCAN+rVV10": 0.64, "HSE06-D3(BJ)": 0.57, "rev-vdW-DF2": 0.46, "RPBE": 0.26, "ωB97M-V": 0.63}, {"member": "acac", "note": "F* + Hacac → acac* + HF. acac is acetylacetonate. H goes to a bridging F of the same Zn atom. The path starts after a move of one of the surface's F, whose barrier is unknown. In r²SCAN+rVV10 this path's own products lie 0.2 eV above the saddle. No path was converged up to one of its minima, so a higher saddle may lie there. It's on the prepared surface, which can rebuild to a lower form. Its own record lists a doubt.", "r²SCAN+rVV10": 0.51, "HSE06-D3(BJ)": 0.6, "rev-vdW-DF2": 0.58, "RPBE": 0.8, "ωB97M-V": 0.58}, {"member": "hfac", "note": "F* + Hhfac → hfac* + HF. hfac is hexafluoroacetylacetonate. H goes to a bridging F of the same Zn atom. In r²SCAN+rVV10 this path's own products lie 0.2 eV above the saddle. It's on the prepared surface, which can rebuild to a lower form. Its own record lists a doubt.", "r²SCAN+rVV10": 0.45, "HSE06-D3(BJ)": 0.33, "rev-vdW-DF2": 0.31, "RPBE": -0.04, "ωB97M-V": 0.48}, {"member": "tfac", "note": "F* + Htfac → tfac* + HF. tfac is trifluoroacetylacetonate. H goes to a bridging F of the same Zn atom. The path starts after a move of one of the surface's F, whose barrier is unknown. In r²SCAN+rVV10 this path's own products lie 0.2 eV above the saddle. No path was converged up to one of its minima, so a higher saddle may lie there. It's on the prepared surface, which can rebuild to a lower form. Its own record lists a doubt. It counts from the gas bound at another site.", "r²SCAN+rVV10": 0.49, "HSE06-D3(BJ)": 0.48, "rev-vdW-DF2": 0.46, "RPBE": 0.5, "ωB97M-V": 0.54}], "agreement": {"margin": 0.03, "all methods but RPBE": {"on_each_member's_sign": {"agree": 9, "disagree": 0}, "on_each_pair's_order": {"agree": 24, "disagree": 5, "too_close_to_tell": 7}}, "all methods": {"on_each_member's_sign": {"agree": 8, "disagree": 1}, "on_each_pair's_order": {"agree": 20, "disagree": 11, "too_close_to_tell": 5}}, "HSE06-D3(BJ) against r²SCAN+rVV10": {"on_each_member's_sign": {"agree": 9, "disagree": 0}, "on_each_pair's_order": {"agree": 26, "disagree": 2, "too_close_to_tell": 8}, "mean_difference": 0.00222, "mean_absolute_difference_as_percent_of_the_mean_size": 12.1, "mean_absolute_difference_in_changes_between_members_as_percent_of_their_mean_size": 34.4}, "rev-vdW-DF2 against r²SCAN+rVV10": {"on_each_member's_sign": {"agree": 9, "disagree": 0}, "on_each_pair's_order": {"agree": 24, "disagree": 4, "too_close_to_tell": 8}, "mean_difference": -0.03, "mean_absolute_difference_as_percent_of_the_mean_size": 14.4, "mean_absolute_difference_in_changes_between_members_as_percent_of_their_mean_size": 40.8}, "ωB97M-V against r²SCAN+rVV10": {"on_each_member's_sign": {"agree": 9, "disagree": 0}, "on_each_pair's_order": {"agree": 27, "disagree": 0, "too_close_to_tell": 9}, "mean_difference": 0.0589, "mean_absolute_difference_as_percent_of_the_mean_size": 13.9, "mean_absolute_difference_in_changes_between_members_as_percent_of_their_mean_size": 20.6}, "RPBE against r²SCAN+rVV10": {"on_each_member's_sign": {"agree": 8, "disagree": 1}, "on_each_pair's_order": {"agree": 20, "disagree": 11, "too_close_to_tell": 5}, "mean_difference": -0.0289, "mean_absolute_difference_as_percent_of_the_mean_size": 43.3, "mean_absolute_difference_in_changes_between_members_as_percent_of_their_mean_size": 127.7}}}, {"quantity": "the largest rise on the whole way from the reactants to the products, any desorption included, in eV", "methods_and_checks": ["A model of a step in thermal atomic layer etching. Materials and reagents are varied systematically, so this pair needn't be a known or workable etch. A star marks what is bound to the surface. Each gas is the one written molecule, though some would condense or form dimers, as those of Al and Ga do strongly. Plane-wave PAW DFT on slabs in the DFT code, with no zero-point terms. A learned potential proposed the structures, r²SCAN+rVV10 converged them, and any other method is a single point on those. This sort missed our check against the temperatures at which chlorosilanes begin to exchange Cl for F on fluoride powders, which tests only an order. Over 14 cases, the path's highest point over the free reagent in r²SCAN+rVV10 put 16 of 22 like pairs (73%) in the measured order, where the mark was 75% and chance gives 50%. No other reagent or sort of surface was tested. Si(CH₃)₄, which doesn't react, lay above SiCl₄ on 5 of the 5 fluorides that have both values, where the mark was 5 of 6. No single step's measured barrier was found. RPBE has no dispersion term, so can put a state that dispersion binds, as it does a large adsorbed molecule, far too high. The methods' agreement is therefore also counted without it. A search with twice the effort and another seed led DFT to a highest saddle or a product over 0.1 eV lower in 8 of 28 repeated cases (by up to 1.19 eV), and to another sort of outcome in 3. On bare oxides alone, it found a lower one in 4 of 7. "], "members": [{"member": "Br", "note": "F* + HBr → Br* + HF. H goes to a bridging F of the same Zn atom. The H–F bond is already made at the path's start, and its forming may have a barrier. It's on the prepared surface, which can rebuild to a lower form. Only a later part of the step has a saddle."}, {"member": "CF₃COO", "note": "F* + CF₃COOH → CF₃COO* + HF. H goes to a bridging F of the same Zn atom. In r²SCAN+rVV10 this path's own products lie 0.4 eV above the saddle. In r²SCAN+rVV10 another proposed path, which the kept run didn't follow, has a saddle 0.3 eV lower. It's on the prepared surface, which can rebuild to a lower form. Its path ends far above the lowest product."}, {"member": "CH₃COO", "note": "F* + CH₃COOH → CH₃COO* + HF. H goes to a bridging F of the same Zn atom. In r²SCAN+rVV10 this path's own products lie 0.5 eV above the saddle. It's on the prepared surface, which can rebuild to a lower form. Its path ends far above the lowest product."}, {"member": "Cl", "note": "F* + HCl → Cl* + HF. H goes to a bridging F of the same Zn atom. A rearrangement probably hides the desorption's cost, so it may be far too low. It's on the prepared surface, which can rebuild to a lower form. In r²SCAN+rVV10 it is the leaving molecule's desorption (with any later settling of the surface), after the exchange, from the most strongly bound state that a separate search found, into which no path was calculated. Along the path alone it's 0.08 eV. Its own record lists a doubt.", "r²SCAN+rVV10": 0.58, "HSE06-D3(BJ)": 0.4, "rev-vdW-DF2": 0.39, "RPBE": 0.41, "ωB97M-V": 0.48}, {"member": "HCOO", "note": "F* + HCOOH → HCOO* + HF. H goes to a bridging F of the same Zn atom. In r²SCAN+rVV10 this path's own products lie 0.5 eV above the saddle. It's on the prepared surface, which can rebuild to a lower form. Its path ends far above the lowest product."}, {"member": "I", "note": "F* + HI → I* + HF. H goes to a bridging F of the same Zn atom. It's on the prepared surface, which can rebuild to a lower form. In r²SCAN+rVV10 it is the leaving molecule's desorption (with any later settling of the surface), after the exchange, from the most strongly bound state that a separate search found, into which no path was calculated. Along the path alone it's 0.26 eV. Its own record lists a doubt.", "r²SCAN+rVV10": 0.67, "HSE06-D3(BJ)": 0.48, "rev-vdW-DF2": 0.46, "RPBE": 0.51, "ωB97M-V": 0.59}, {"member": "OCH₃", "note": "F* + CH₃OH → OCH₃* + HF. H goes to a bridging F of the same Zn atom. The path starts after a move of one of the surface's F, whose barrier is unknown. In r²SCAN+rVV10 this path's own products lie 0.3 eV above the saddle. It's on the prepared surface, which can rebuild to a lower form. Its own record lists a doubt.", "r²SCAN+rVV10": 0.97, "HSE06-D3(BJ)": 0.76, "rev-vdW-DF2": 0.67, "RPBE": 0.28, "ωB97M-V": 0.88}, {"member": "acac", "note": "F* + Hacac → acac* + HF. acac is acetylacetonate. H goes to a bridging F of the same Zn atom. The path starts after a move of one of the surface's F, whose barrier is unknown. In r²SCAN+rVV10 this path's own products lie 0.2 eV above the saddle. No path was converged up to one of its minima, so a higher saddle may lie there. It's on the prepared surface, which can rebuild to a lower form. Its path ends far above the lowest product."}, {"member": "hfac", "note": "F* + Hhfac → hfac* + HF. hfac is hexafluoroacetylacetonate. H goes to a bridging F of the same Zn atom. In r²SCAN+rVV10 this path's own products lie 0.2 eV above the saddle. It's on the prepared surface, which can rebuild to a lower form. Its path ends far above the lowest product."}, {"member": "tfac", "note": "F* + Htfac → tfac* + HF. tfac is trifluoroacetylacetonate. H goes to a bridging F of the same Zn atom. The path starts after a move of one of the surface's F, whose barrier is unknown. In r²SCAN+rVV10 this path's own products lie 0.2 eV above the saddle. No path was converged up to one of its minima, so a higher saddle may lie there. It's on the prepared surface, which can rebuild to a lower form. Its path ends far above the lowest product."}], "agreement": {"margin": 0.03, "all methods but RPBE": {"on_each_member's_sign": {"agree": 3, "disagree": 0}, "on_each_pair's_order": {"agree": 3, "disagree": 0}}, "all methods": {"on_each_member's_sign": {"agree": 3, "disagree": 0}, "on_each_pair's_order": {"agree": 1, "disagree": 2}}, "HSE06-D3(BJ) against r²SCAN+rVV10": {"on_each_member's_sign": {"agree": 3, "disagree": 0}, "on_each_pair's_order": {"agree": 3, "disagree": 0}, "mean_difference": -0.193, "mean_absolute_difference_as_percent_of_the_mean_size": 26.1, "mean_absolute_difference_in_changes_between_members_as_percent_of_their_mean_size": 7.7}, "rev-vdW-DF2 against r²SCAN+rVV10": {"on_each_member's_sign": {"agree": 3, "disagree": 0}, "on_each_pair's_order": {"agree": 3, "disagree": 0}, "mean_difference": -0.233, "mean_absolute_difference_as_percent_of_the_mean_size": 31.5, "mean_absolute_difference_in_changes_between_members_as_percent_of_their_mean_size": 28.2}, "ωB97M-V against r²SCAN+rVV10": {"on_each_member's_sign": {"agree": 3, "disagree": 0}, "on_each_pair's_order": {"agree": 3, "disagree": 0}, "mean_difference": -0.09, "mean_absolute_difference_as_percent_of_the_mean_size": 12.2, "mean_absolute_difference_in_changes_between_members_as_percent_of_their_mean_size": 5.1}, "RPBE against r²SCAN+rVV10": {"on_each_member's_sign": {"agree": 3, "disagree": 0}, "on_each_pair's_order": {"agree": 1, "disagree": 2}, "mean_difference": -0.34, "mean_absolute_difference_as_percent_of_the_mean_size": 45.9, "mean_absolute_difference_in_changes_between_members_as_percent_of_their_mean_size": 135.9}}}, {"quantity": "the saddle's energy from the gas, in eV", "methods_and_checks": ["A model of a step in thermal atomic layer etching. Materials and reagents are varied systematically, so this pair needn't be a known or workable etch. A star marks what is bound to the surface. Each gas is the one written molecule, though some would condense or form dimers, as those of Al and Ga do strongly. Plane-wave PAW DFT on slabs in the DFT code, with no zero-point terms. A learned potential proposed the structures, r²SCAN+rVV10 converged them, and any other method is a single point on those. This sort missed our check against the temperatures at which chlorosilanes begin to exchange Cl for F on fluoride powders, which tests only an order. Over 14 cases, the path's highest point over the free reagent in r²SCAN+rVV10 put 16 of 22 like pairs (73%) in the measured order, where the mark was 75% and chance gives 50%. No other reagent or sort of surface was tested. Si(CH₃)₄, which doesn't react, lay above SiCl₄ on 5 of the 5 fluorides that have both values, where the mark was 5 of 6. No single step's measured barrier was found. RPBE has no dispersion term, so can put a state that dispersion binds, as it does a large adsorbed molecule, far too high. The methods' agreement is therefore also counted without it. A search with twice the effort and another seed led DFT to a highest saddle or a product over 0.1 eV lower in 8 of 28 repeated cases (by up to 1.19 eV), and to another sort of outcome in 3. On bare oxides alone, it found a lower one in 4 of 7. "], "members": [{"member": "Br", "note": "F* + HBr → Br* + HF. H goes to a bridging F of the same Zn atom. The H–F bond is already made at the path's start, and its forming may have a barrier. It's on the prepared surface, which can rebuild to a lower form. Only a later part of the step has a saddle."}, {"member": "CF₃COO", "note": "F* + CF₃COOH → CF₃COO* + HF. H goes to a bridging F of the same Zn atom. In r²SCAN+rVV10 this path's own products lie 0.4 eV above the saddle. In r²SCAN+rVV10 another proposed path, which the kept run didn't follow, has a saddle 0.3 eV lower. It's on the prepared surface, which can rebuild to a lower form. Its own record lists a doubt. Its saddle is very loose, or another motion's.", "r²SCAN+rVV10": -0.46, "HSE06-D3(BJ)": -0.24, "rev-vdW-DF2": -0.19, "RPBE": 0.72, "ωB97M-V": -0.29}, {"member": "CH₃COO", "note": "F* + CH₃COOH → CH₃COO* + HF. H goes to a bridging F of the same Zn atom. In r²SCAN+rVV10 this path's own products lie 0.5 eV above the saddle. It's on the prepared surface, which can rebuild to a lower form. Its own record lists a doubt.", "r²SCAN+rVV10": -0.78, "HSE06-D3(BJ)": -0.55, "rev-vdW-DF2": -0.49, "RPBE": 0.5, "ωB97M-V": -0.65}, {"member": "Cl", "note": "F* + HCl → Cl* + HF. H goes to a bridging F of the same Zn atom. It's on the prepared surface, which can rebuild to a lower form. Its own record lists a doubt.", "r²SCAN+rVV10": -0.35, "HSE06-D3(BJ)": -0.22, "rev-vdW-DF2": -0.18, "RPBE": 0.41, "ωB97M-V": -0.18}, {"member": "HCOO", "note": "F* + HCOOH → HCOO* + HF. H goes to a bridging F of the same Zn atom. In r²SCAN+rVV10 this path's own products lie 0.5 eV above the saddle. It's on the prepared surface, which can rebuild to a lower form. Its own record lists a doubt.", "r²SCAN+rVV10": -0.67, "HSE06-D3(BJ)": -0.42, "rev-vdW-DF2": -0.37, "RPBE": 0.56, "ωB97M-V": -0.51}, {"member": "I", "note": "F* + HI → I* + HF. H goes to a bridging F of the same Zn atom. It's on the prepared surface, which can rebuild to a lower form. Its own record lists a doubt.", "r²SCAN+rVV10": -0.37, "HSE06-D3(BJ)": -0.31, "rev-vdW-DF2": -0.18, "RPBE": 0.51, "ωB97M-V": -0.17}, {"member": "OCH₃", "note": "F* + CH₃OH → OCH₃* + HF. H goes to a bridging F of the same Zn atom. The path starts after a move of one of the surface's F, whose barrier is unknown. In r²SCAN+rVV10 this path's own products lie 0.3 eV above the saddle. It's on the prepared surface, which can rebuild to a lower form. Its own record lists a doubt.", "r²SCAN+rVV10": -0.37, "HSE06-D3(BJ)": -0.24, "rev-vdW-DF2": -0.3, "RPBE": 0.28, "ωB97M-V": -0.33}, {"member": "acac", "note": "F* + Hacac → acac* + HF. acac is acetylacetonate. H goes to a bridging F of the same Zn atom. The path starts after a move of one of the surface's F, whose barrier is unknown. In r²SCAN+rVV10 this path's own products lie 0.2 eV above the saddle. No path was converged up to one of its minima, so a higher saddle may lie there. It's on the prepared surface, which can rebuild to a lower form. Its own record lists a doubt.", "r²SCAN+rVV10": -0.77, "HSE06-D3(BJ)": -0.49, "rev-vdW-DF2": -0.37, "RPBE": 1.08, "ωB97M-V": -0.65}, {"member": "hfac", "note": "F* + Hhfac → hfac* + HF. hfac is hexafluoroacetylacetonate. H goes to a bridging F of the same Zn atom. In r²SCAN+rVV10 this path's own products lie 0.2 eV above the saddle. It's on the prepared surface, which can rebuild to a lower form. Its own record lists a doubt.", "r²SCAN+rVV10": -0.54, "HSE06-D3(BJ)": -0.36, "rev-vdW-DF2": -0.27, "RPBE": 0.63, "ωB97M-V": -0.45}, {"member": "tfac", "note": "F* + Htfac → tfac* + HF. tfac is trifluoroacetylacetonate. H goes to a bridging F of the same Zn atom. The path starts after a move of one of the surface's F, whose barrier is unknown. In r²SCAN+rVV10 this path's own products lie 0.2 eV above the saddle. No path was converged up to one of its minima, so a higher saddle may lie there. It's on the prepared surface, which can rebuild to a lower form. Its own record lists a doubt.", "r²SCAN+rVV10": -0.63, "HSE06-D3(BJ)": -0.33, "rev-vdW-DF2": -0.23, "RPBE": 1.17, "ωB97M-V": -0.5}], "agreement": {"margin": 0.03, "all methods but RPBE": {"on_each_member's_sign": {"agree": 9, "disagree": 0}, "on_each_pair's_order": {"agree": 23, "disagree": 5, "too_close_to_tell": 8}}, "all methods": {"on_each_member's_sign": {"agree": 0, "disagree": 9}, "on_each_pair's_order": {"agree": 8, "disagree": 24, "too_close_to_tell": 4}}, "HSE06-D3(BJ) against r²SCAN+rVV10": {"on_each_member's_sign": {"agree": 9, "disagree": 0}, "on_each_pair's_order": {"agree": 27, "disagree": 1, "too_close_to_tell": 8}, "mean_difference": 0.198, "mean_absolute_difference_as_percent_of_the_mean_size": 36.0, "mean_absolute_difference_in_changes_between_members_as_percent_of_their_mean_size": 46.1}, "rev-vdW-DF2 against r²SCAN+rVV10": {"on_each_member's_sign": {"agree": 9, "disagree": 0}, "on_each_pair's_order": {"agree": 25, "disagree": 3, "too_close_to_tell": 8}, "mean_difference": 0.262, "mean_absolute_difference_as_percent_of_the_mean_size": 47.8, "mean_absolute_difference_in_changes_between_members_as_percent_of_their_mean_size": 61.0}, "ωB97M-V against r²SCAN+rVV10": {"on_each_member's_sign": {"agree": 9, "disagree": 0}, "on_each_pair's_order": {"agree": 30, "disagree": 1, "too_close_to_tell": 5}, "mean_difference": 0.134, "mean_absolute_difference_as_percent_of_the_mean_size": 24.5, "mean_absolute_difference_in_changes_between_members_as_percent_of_their_mean_size": 27.4}, "RPBE against r²SCAN+rVV10": {"on_each_member's_sign": {"agree": 0, "disagree": 9}, "on_each_pair's_order": {"agree": 9, "disagree": 22, "too_close_to_tell": 5}, "mean_difference": 1.2, "mean_absolute_difference_as_percent_of_the_mean_size": 218.6, "mean_absolute_difference_in_changes_between_members_as_percent_of_their_mean_size": 237.9}}}, {"quantity": "the adsorption energy, in eV", "methods_and_checks": ["A model of a step in thermal atomic layer etching. Materials and reagents are varied systematically, so this pair needn't be a known or workable etch. A star marks what is bound to the surface. Each gas is the one written molecule, though some would condense or form dimers, as those of Al and Ga do strongly. Plane-wave PAW DFT on slabs in the DFT code, with no zero-point terms. A learned potential proposed the structures, r²SCAN+rVV10 converged them, and any other method is a single point on those. This sort missed our check against the temperatures at which chlorosilanes begin to exchange Cl for F on fluoride powders, which tests only an order. Over 14 cases, the path's highest point over the free reagent in r²SCAN+rVV10 put 16 of 22 like pairs (73%) in the measured order, where the mark was 75% and chance gives 50%. No other reagent or sort of surface was tested. Si(CH₃)₄, which doesn't react, lay above SiCl₄ on 5 of the 5 fluorides that have both values, where the mark was 5 of 6. No single step's measured barrier was found. RPBE has no dispersion term, so can put a state that dispersion binds, as it does a large adsorbed molecule, far too high. The methods' agreement is therefore also counted without it. A search with twice the effort and another seed led DFT to a highest saddle or a product over 0.1 eV lower in 8 of 28 repeated cases (by up to 1.19 eV), and to another sort of outcome in 3. On bare oxides alone, it found a lower one in 4 of 7. "], "members": [{"member": "Br", "note": "F* + HBr → Br* + HF. It's on the prepared surface, which can rebuild to a lower form. Its own record lists a doubt. Its path starts with one bond already parted, for which no saddle was located.", "r²SCAN+rVV10": -0.44, "HSE06-D3(BJ)": -0.38, "rev-vdW-DF2": -0.28, "RPBE": 0.29, "ωB97M-V": -0.36}, {"member": "CF₃COO", "note": "F* + CF₃COOH → CF₃COO* + HF. It's on the prepared surface, which can rebuild to a lower form. Its own record lists a doubt.", "r²SCAN+rVV10": -1.09, "HSE06-D3(BJ)": -0.89, "rev-vdW-DF2": -0.8, "RPBE": 0.05, "ωB97M-V": -0.99}, {"member": "CH₃COO", "note": "F* + CH₃COOH → CH₃COO* + HF. It's on the prepared surface, which can rebuild to a lower form. Its own record lists a doubt.", "r²SCAN+rVV10": -1.36, "HSE06-D3(BJ)": -1.1, "rev-vdW-DF2": -1.02, "RPBE": 0.04, "ωB97M-V": -1.25}, {"member": "Cl", "note": "F* + HCl → Cl* + HF. It's on the prepared surface, which can rebuild to a lower form. Its own record lists a doubt.", "r²SCAN+rVV10": -0.43, "HSE06-D3(BJ)": -0.34, "rev-vdW-DF2": -0.27, "RPBE": 0.26, "ωB97M-V": -0.36}, {"member": "HCOO", "note": "F* + HCOOH → HCOO* + HF. It's on the prepared surface, which can rebuild to a lower form. Its own record lists a doubt.", "r²SCAN+rVV10": -1.19, "HSE06-D3(BJ)": -1.02, "rev-vdW-DF2": -0.92, "RPBE": -0.16, "ωB97M-V": -1.12}, {"member": "I", "note": "F* + HI → I* + HF. It's on the prepared surface, which can rebuild to a lower form. Its own record lists a doubt.", "r²SCAN+rVV10": -0.44, "HSE06-D3(BJ)": -0.41, "rev-vdW-DF2": -0.29, "RPBE": 0.34, "ωB97M-V": -0.36}, {"member": "OCH₃", "note": "F* + CH₃OH → OCH₃* + HF. It's on the prepared surface, which can rebuild to a lower form. Its own record lists a doubt.", "r²SCAN+rVV10": -1.01, "HSE06-D3(BJ)": -0.82, "rev-vdW-DF2": -0.76, "RPBE": 0.01, "ωB97M-V": -0.95}, {"member": "acac", "note": "F* + Hacac → acac* + HF. acac is acetylacetonate. It's on the prepared surface, which can rebuild to a lower form. Its own record lists a doubt.", "r²SCAN+rVV10": -1.28, "HSE06-D3(BJ)": -1.09, "rev-vdW-DF2": -0.94, "RPBE": 0.28, "ωB97M-V": -1.24}, {"member": "hfac", "note": "F* + Hhfac → hfac* + HF. hfac is hexafluoroacetylacetonate. It's on the prepared surface, which can rebuild to a lower form. Its own record lists a doubt.", "r²SCAN+rVV10": -0.98, "HSE06-D3(BJ)": -0.69, "rev-vdW-DF2": -0.58, "RPBE": 0.67, "ωB97M-V": -0.93}, {"member": "tfac", "note": "F* + Htfac → tfac* + HF. tfac is trifluoroacetylacetonate. It's on the prepared surface, which can rebuild to a lower form. Its own record lists a doubt.", "r²SCAN+rVV10": -1.12, "HSE06-D3(BJ)": -0.81, "rev-vdW-DF2": -0.7, "RPBE": 0.66, "ωB97M-V": -1.03}], "agreement": {"margin": 0.03, "all methods but RPBE": {"on_each_member's_sign": {"agree": 10, "disagree": 0}, "on_each_pair's_order": {"agree": 37, "disagree": 2, "too_close_to_tell": 6}}, "all methods": {"on_each_member's_sign": {"agree": 1, "disagree": 8, "too_close_to_tell": 1}, "on_each_pair's_order": {"agree": 22, "disagree": 14, "too_close_to_tell": 9}}, "HSE06-D3(BJ) against r²SCAN+rVV10": {"on_each_member's_sign": {"agree": 10, "disagree": 0}, "on_each_pair's_order": {"agree": 38, "disagree": 0, "too_close_to_tell": 7}, "mean_difference": 0.179, "mean_absolute_difference_as_percent_of_the_mean_size": 19.2, "mean_absolute_difference_in_changes_between_members_as_percent_of_their_mean_size": 27.4}, "rev-vdW-DF2 against r²SCAN+rVV10": {"on_each_member's_sign": {"agree": 10, "disagree": 0}, "on_each_pair's_order": {"agree": 38, "disagree": 1, "too_close_to_tell": 6}, "mean_difference": 0.278, "mean_absolute_difference_as_percent_of_the_mean_size": 29.8, "mean_absolute_difference_in_changes_between_members_as_percent_of_their_mean_size": 28.6}, "ωB97M-V against r²SCAN+rVV10": {"on_each_member's_sign": {"agree": 10, "disagree": 0}, "on_each_pair's_order": {"agree": 39, "disagree": 0, "too_close_to_tell": 6}, "mean_difference": 0.075, "mean_absolute_difference_as_percent_of_the_mean_size": 8.0, "mean_absolute_difference_in_changes_between_members_as_percent_of_their_mean_size": 6.3}, "RPBE against r²SCAN+rVV10": {"on_each_member's_sign": {"agree": 1, "disagree": 8, "too_close_to_tell": 1}, "on_each_pair's_order": {"agree": 23, "disagree": 12, "too_close_to_tell": 10}, "mean_difference": 1.18, "mean_absolute_difference_as_percent_of_the_mean_size": 126.1, "mean_absolute_difference_in_changes_between_members_as_percent_of_their_mean_size": 115.7}}}, {"quantity": "the reaction energy, in eV", "methods_and_checks": ["A model of a step in thermal atomic layer etching. Materials and reagents are varied systematically, so this pair needn't be a known or workable etch. A star marks what is bound to the surface. Each gas is the one written molecule, though some would condense or form dimers, as those of Al and Ga do strongly. Plane-wave PAW DFT on slabs in the DFT code, with no zero-point terms. A learned potential proposed the structures, r²SCAN+rVV10 converged them, and any other method is a single point on those. This sort missed our check against the temperatures at which chlorosilanes begin to exchange Cl for F on fluoride powders, which tests only an order. Over 14 cases, the path's highest point over the free reagent in r²SCAN+rVV10 put 16 of 22 like pairs (73%) in the measured order, where the mark was 75% and chance gives 50%. No other reagent or sort of surface was tested. Si(CH₃)₄, which doesn't react, lay above SiCl₄ on 5 of the 5 fluorides that have both values, where the mark was 5 of 6. No single step's measured barrier was found. RPBE has no dispersion term, so can put a state that dispersion binds, as it does a large adsorbed molecule, far too high. The methods' agreement is therefore also counted without it. A search with twice the effort and another seed led DFT to a highest saddle or a product over 0.1 eV lower in 8 of 28 repeated cases (by up to 1.19 eV), and to another sort of outcome in 3. On bare oxides alone, it found a lower one in 4 of 7. "], "members": [{"member": "Br", "note": "F* + HBr → Br* + HF. It's on the prepared surface, which can rebuild to a lower form. The surface after is in the lowest form that was found with the ligand on that atom, and not the path's own. r²SCAN+rVV10 chose that product, and in RPBE the path's own is lower. Its own record lists a doubt.", "r²SCAN+rVV10": -0.77, "rev-vdW-DF2": -0.72, "RPBE": -0.49, "HSE06-D3(BJ)": -0.93, "ωB97M-V": -0.76}, {"member": "CF₃COO", "note": "F* + CF₃COOH → CF₃COO* + HF. It's on the prepared surface, which can rebuild to a lower form. The surface after is in the lowest form that was found with the ligand on that atom, and not the path's own. In that form the metal atom has moved by 4.9 Å, and the value includes that. In that form, 1 of the surface's own O has changed site. That state's energy includes this, on which the methods can differ much. r²SCAN+rVV10 chose that product, and in RPBE the path's own is lower. Its own record lists a doubt.", "r²SCAN+rVV10": -0.7, "rev-vdW-DF2": -0.26, "RPBE": 0.55, "HSE06-D3(BJ)": -0.5, "ωB97M-V": -0.64}, {"member": "CH₃COO", "note": "F* + CH₃COOH → CH₃COO* + HF. It's on the prepared surface, which can rebuild to a lower form. The surface after is in the lowest form that was found with the ligand on that atom, and not the path's own. In that form the metal atom has moved by 4.7 Å, and the value includes that. In that form, 1 of the surface's own O has changed site. That state's energy includes this, on which the methods can differ much. Its own record lists a doubt.", "r²SCAN+rVV10": -0.81, "rev-vdW-DF2": -0.6, "RPBE": -0.03, "HSE06-D3(BJ)": -0.73, "ωB97M-V": -0.83}, {"member": "Cl", "note": "F* + HCl → Cl* + HF. It's on the prepared surface, which can rebuild to a lower form. Its own record lists a doubt.", "r²SCAN+rVV10": -0.54, "HSE06-D3(BJ)": -0.65, "rev-vdW-DF2": -0.53, "RPBE": -0.42, "ωB97M-V": -0.53}, {"member": "HCOO", "note": "F* + HCOOH → HCOO* + HF. It's on the prepared surface, which can rebuild to a lower form. The surface after is in the lowest form that was found with the ligand on that atom, and not the path's own. In that form the metal atom has moved by 4.7 Å, and the value includes that. In that form, 1 of the surface's own O has changed site. That state's energy includes this, on which the methods can differ much. Its own record lists a doubt.", "r²SCAN+rVV10": -0.69, "rev-vdW-DF2": -0.48, "RPBE": 0.01, "HSE06-D3(BJ)": -0.6, "ωB97M-V": -0.7}, {"member": "I", "note": "F* + HI → I* + HF. It's on the prepared surface, which can rebuild to a lower form. The surface after is in the lowest form that was found with the ligand on that atom, and not the path's own. r²SCAN+rVV10 chose that product, and in RPBE the path's own is lower. Its own record lists a doubt.", "r²SCAN+rVV10": -0.89, "rev-vdW-DF2": -0.83, "RPBE": -0.53, "HSE06-D3(BJ)": -1.11, "ωB97M-V": -0.87}, {"member": "OCH₃", "note": "F* + CH₃OH → OCH₃* + HF. It's on the prepared surface, which can rebuild to a lower form. Its own record lists a doubt.", "r²SCAN+rVV10": -0.04, "HSE06-D3(BJ)": -0.06, "rev-vdW-DF2": -0.09, "RPBE": 0.2, "ωB97M-V": -0.07}, {"member": "acac", "note": "F* + Hacac → acac* + HF. acac is acetylacetonate. It's on the prepared surface, which can rebuild to a lower form. The surface after is in the lowest form that was found with the ligand on that atom, and not the path's own. In that form, 1 of the surface's own O has changed site. That state's energy includes this, on which the methods can differ much. Its own record lists a doubt.", "r²SCAN+rVV10": -1.22, "rev-vdW-DF2": -0.88, "RPBE": 0.4, "HSE06-D3(BJ)": -1.05, "ωB97M-V": -1.32}, {"member": "hfac", "note": "F* + Hhfac → hfac* + HF. hfac is hexafluoroacetylacetonate. It's on the prepared surface, which can rebuild to a lower form. The surface after is in the lowest form that was found with the ligand on that atom, and not the path's own. In that form, 1 of the surface's own O has changed site. That state's energy includes this, on which the methods can differ much. Its own record lists a doubt.", "r²SCAN+rVV10": -0.71, "rev-vdW-DF2": -0.3, "RPBE": 0.77, "HSE06-D3(BJ)": -0.44, "ωB97M-V": -0.74}, {"member": "tfac", "note": "F* + Htfac → tfac* + HF. tfac is trifluoroacetylacetonate. It's on the prepared surface, which can rebuild to a lower form. The surface after is in the lowest form that was found with the ligand on that atom, and not the path's own. In that form, 1 of the surface's own O has changed site. That state's energy includes this, on which the methods can differ much. Its own record lists a doubt.", "r²SCAN+rVV10": -0.95, "rev-vdW-DF2": -0.59, "RPBE": 0.61, "HSE06-D3(BJ)": -0.75, "ωB97M-V": -1.04}], "agreement": {"margin": 0.03, "all methods but RPBE": {"on_each_member's_sign": {"agree": 10, "disagree": 0}, "on_each_pair's_order": {"agree": 33, "disagree": 9, "too_close_to_tell": 3}}, "all methods": {"on_each_member's_sign": {"agree": 3, "disagree": 5, "too_close_to_tell": 2}, "on_each_pair's_order": {"agree": 21, "disagree": 22, "too_close_to_tell": 2}}, "rev-vdW-DF2 against r²SCAN+rVV10": {"on_each_member's_sign": {"agree": 10, "disagree": 0}, "on_each_pair's_order": {"agree": 35, "disagree": 6, "too_close_to_tell": 4}, "mean_difference": 0.204, "mean_absolute_difference_as_percent_of_the_mean_size": 29.2, "mean_absolute_difference_in_changes_between_members_as_percent_of_their_mean_size": 64.5}, "HSE06-D3(BJ) against r²SCAN+rVV10": {"on_each_member's_sign": {"agree": 10, "disagree": 0}, "on_each_pair's_order": {"agree": 34, "disagree": 7, "too_close_to_tell": 4}, "mean_difference": 0.05, "mean_absolute_difference_as_percent_of_the_mean_size": 20.8, "mean_absolute_difference_in_changes_between_members_as_percent_of_their_mean_size": 60.9}, "ωB97M-V against r²SCAN+rVV10": {"on_each_member's_sign": {"agree": 10, "disagree": 0}, "on_each_pair's_order": {"agree": 41, "disagree": 0, "too_close_to_tell": 4}, "mean_difference": -0.018, "mean_absolute_difference_as_percent_of_the_mean_size": 5.2, "mean_absolute_difference_in_changes_between_members_as_percent_of_their_mean_size": 17.1}, "RPBE against r²SCAN+rVV10": {"on_each_member's_sign": {"agree": 3, "disagree": 5, "too_close_to_tell": 2}, "on_each_pair's_order": {"agree": 22, "disagree": 20, "too_close_to_tell": 3}, "mean_difference": 0.839, "mean_absolute_difference_as_percent_of_the_mean_size": 114.6, "mean_absolute_difference_in_changes_between_members_as_percent_of_their_mean_size": 211.6}}}]}